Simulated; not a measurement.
{"step": "SiBr2Cl* → SiBr2* + Cl*", "face": "TiSi(210)", "about": "Part of a network of reactions for the thermal atomic layer deposition of TiSi on itself. The slab was cut from the crystal at rev-vdW-DF2's lattice (a = 6.520, b = 3.632, c = 4.994 Å), and is 8.2 Å thick, with its lowest 56% of atoms held and Si outermost. In rev-vdW-DF2 it had the lowest surface energy of 38 endings of 9 low-index faces that aren't polar, each in its smallest cell, at chemical potentials midway between those of the film's equilibria with its two neighbouring solids. In rev-vdW-DF2's tests of this slab with Cl, CO and an adatom, a finer k-mesh than the energies' moved an energy of adsorption by up to 0.005 eV (0.3%), a wider cell (where the site was the same) by 0.006 eV (0.4%), and more held layers by 0.03 eV (1.6%), where the percentages are of those energies' mean size.", "method": "Plane-wave PAW DFT in our DFT code. rev-vdW-DF2 made the structures and vibrations, from starts that learned potentials proposed, and r²SCAN+rVV10, optB88-vdW and RPBE are single points on those structures. optB88-vdW is close kin to rev-vdW-DF2, so their agreement shows little, and RPBE has no dispersion, so it binds large fragments too weakly. A star marks what is adsorbed. Each fragment is alone in its cell on a clean face, where a film that grows is crowded and rough. Energies are electronic, with no zero-point energy unless they say so. The slab is Ti32Si32, with its lowest 36 atoms held, in a cell of 0.97 nm² by 25 Å, with a dipole correction. Its k-mesh is 2×2 shifted for structures and 3×3 shifted for energies, which are extrapolated from a Gaussian smearing of 0.2 eV. Each energy had a search for lower electronic states. rev-vdW-DF2's also tested for a magnet, and the other methods have spin only where it found one. Wavenumbers are with the slab held still, so by the reduced mass the stretch of a bond to one of its atoms is too low, by up to about half where that atom is much the lighter. Reactants and products are each at their lowest found, and apart, from runs that aren't among those timed here. Atoms count as bonded within 1.22 times the sum of their covalent radii plus 0.1 Å, and hollows of different stacking aren't told apart.", "search": "The learned potential PET-MAD began 18 scans and 40 guesses with the bonds half made, and refined the lowest, which it also tried at 24 other places. Another learned potential climbed from 32 copies of the lowest tops. DFT tried 3 of the lowest paths, and a lower one may exist. Moves between sites and conformers are taken to be faster than the step. One calculator jumped between all these structures, which is the likely cause of any warning on its trajectory's energy.", "known_errors": ["Against 15 barriers of small molecules on Ru, Rh, Ir and NiAl, derived from measurements (three are those of functionals that match molecular beams, one of them RPBE), the mean absolute error was 0.41 eV (46% of the mean size) in rev-vdW-DF2, 0.50 (55%) in r²SCAN+rVV10, 0.35 (39%) in optB88-vdW and 0.16 (18%) in RPBE. On average rev-vdW-DF2 put the 7 from the gas 0.56 eV (77%) too low, the 5 splittings on the surface 0.29 eV (31%) too low and the 3 recombinations 0.28 eV (22%) too high. In rev-vdW-DF2, 29 differences between them of over 0.2 eV (0.87 on average) were 58% off, and 86% had the right sign. So rev-vdW-DF2 missed our pass mark (0.2 eV and 25%, with differences under 50% off and 85% right in sign). RPBE met it. Trends between faces are barely tested. No measured case had a halogen, a precursor or a large ligand, or was on Mo or a silicide.", "A random 162 steps were searched again on PET-MAD alone, about three times as hard and from another seed. In rev-vdW-DF2 its top was over 0.1 eV lower (about 14% of a typical barrier) in 24, and that much higher in 11. Only 10 of the lower ones were converged saddles that lead to the products, and those were at most 0.5 eV lower.", "As a test of the program alone, VASP made r²SCAN+rVV10 single points on the same structures for 1099 steps of smaller fragments without spin. Its barriers differed from our DFT code's by a mean 0.004 eV (0.6% of their mean size), and by at most 0.03."], "outcome": "The top is a saddle that was converged on DFT's forces, with a negative curvature along its mode. DFT relaxations from its two sides gave the structures before and after it. Those could stop at 0.05 eV/Å, so either may be a shelf and no true minimum.", "top_above_the_reactants_eV": {"rev-vdW-DF2": 0.18, "r²SCAN+rVV10": 0.23, "optB88-vdW": 0.17, "RPBE": 0.18, "range": "0.06 eV, 32% of their mean size (0.06 eV without RPBE)"}, "reaction_energy_eV": {"rev-vdW-DF2": -0.18, "r²SCAN+rVV10": -0.09, "optB88-vdW": -0.19, "RPBE": -0.09, "range": "0.10 eV, 73% of their mean size (0.10 eV without RPBE)", "signs": "agree"}, "rates": {"about": "By transition-state theory, at kT/h over the highest in free energy of the top and the two sides, with no tunnelling, diffusion or count of equivalent paths. Where two fragments meet, a constant is per site, and is to be multiplied by both coverages. The adsorbate's atoms vibrate harmonically on a rigid slab, with imaginary modes and those under 50 cm⁻¹ raised to that, which understates the entropy of what is loosely bound.", "°C": [200, 300, 400], "forward": {"rev-vdW-DF2_zero_point_change_to_the_top_eV": -0.01, "rev-vdW-DF2_prefactor_over_the_top_at_300_°C_per_s": "3.4e+12", "log10_rate_constant_per_s": {"rev-vdW-DF2": [10.7, 11.0, 11.3], "r²SCAN+rVV10": [10.1, 10.6, 10.9], "optB88-vdW": [10.8, 11.1, 11.4], "RPBE": [10.7, 11.0, 11.3], "range": [0.7, 0.5, 0.5], "range_without_RPBE": [0.7, 0.5, 0.5]}}, "backward": {"rev-vdW-DF2_zero_point_change_to_the_top_eV": 0.0, "rev-vdW-DF2_prefactor_over_the_top_at_300_°C_per_s": "1.8e+12", "log10_rate_constant_per_s": {"rev-vdW-DF2": [8.4, 9.1, 9.5], "r²SCAN+rVV10": [8.7, 9.4, 9.8], "optB88-vdW": [8.5, 9.1, 9.6], "RPBE": [9.4, 9.9, 10.2], "range": [1.0, 0.8, 0.7], "range_without_RPBE": [0.3, 0.3, 0.3]}}}, "in_rev-vdW-DF2": {"apart": {"SiBr2Cl*": "Si to 1 Ti; Br to 1 Ti (×2)", "SiBr2*": "Br to 1 Ti (×2); Si to 1 Si and 1 Ti", "Cl*": "Cl to 1 Ti"}, "along_the_path": {"before": {"eV_against_the_top_on_the_structures_mesh": -0.12, "parting_Cl1–Si2_Å": 2.27, "bonded": "Cl to 1 Ti; Si to 1 Ti; Br to 1 Ti"}, "top": {"eV_against_the_top_on_the_structures_mesh": 0.0, "parting_Cl1–Si2_Å": 2.85, "bonded": "Cl to 1 Ti; Si to 1 Ti; Br to 1 Ti"}, "after": {"eV_against_the_top_on_the_structures_mesh": -0.15, "parting_Cl1–Si2_Å": 4.06, "bonded": "Cl to 1 Ti; Si to 1 Si and 2 Ti; Br to 1 Ti"}}, "at_the_top": {"bonds_to_the_slab_Å": {"Cl1–Ti(s)": [2.36], "Si2–Ti(s)": [2.44], "Br4–Ti(s)": [2.7]}, "own_bonds_Å": {"Si2–Br3": 2.26, "Si2–Br4": 2.4}, "bader_charge_e": -0.87, "bader_charges_e": {"Cl1": -0.61, "Si2": 0.94, "Br3": -0.62, "Br4": -0.58}, "work_function_eV": {"clean": 4.59, "with_it": 5.09}, "d_band_centre_of_the_bonded_atoms_when_clean_eV": 1.03, "largest_move_of_a_slab_atom_Å": 0.29, "wavenumbers_cm-1": "103i 28 37 56 80 99 114 122 140 252 295 418", "structure_Å": "Cl1 0.00 0.00 2.18; Si2 0.31 2.76 1.55; Br3 1.52 3.31 3.38; Br4 -1.91 3.22 2.34; Ti(s) 0.16 -0.42 -0.13; Ti(s) 0.79 2.70 -0.84; Ti(s) -2.09 3.96 -0.24"}}, "run_times": ["a search for a fragment's poses with the learned potential PET-MAD (68 atoms): 227 s on 16 vCPUs (AMD EPYC).", "a search for a step's saddles with the learned potential PET-MAD (68 atoms): 511 s on 16 vCPUs (AMD EPYC).", "rev-vdW-DF2 search for a saddle and its ends in our DFT code, with the learned potential PET-MAD choosing the steps (68 atoms): 875 s on 16 vCPUs (Intel Xeon).", "rev-vdW-DF2 relaxation of a slab in our DFT code (64 atoms): 52 s on 16 vCPUs (Intel Xeon).", "rev-vdW-DF2 single point on a slab in our DFT code, with a search for lower electronic states, 3 runs (64 to 68 atoms): 60 to 235 s each on 16 vCPUs (AMD EPYC, Intel Xeon).", "r²SCAN+rVV10 single point on a slab in our DFT code, with a search for lower electronic states, 2 runs (64 to 68 atoms): 98 to 346 s each on 16 vCPUs (AMD EPYC, Intel Xeon).", "optB88-vdW single point on a slab in our DFT code, with a search for lower electronic states, 2 runs (64 to 68 atoms): 46 to 72 s each on 16 vCPUs (Intel Xeon).", "RPBE single point on a slab in our DFT code, with a search for lower electronic states, 2 runs (64 to 68 atoms): 32 to 57 s each on 16 vCPUs (Intel Xeon).", "searches for saddles and their ends with a learned potential, and not DFT (68 atoms): 17 s on one shared H100.", "rev-vdW-DF2 force constants of an adsorbate by finite differences in our DFT code (68 atoms): 477 s on 16 vCPUs (Intel Xeon)."]}